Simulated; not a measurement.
{"formula": "TbRu4P12", "space_group": "Im-3", "property": "plasma frequency and Fermi velocity", "method": {"name": "r²SCAN", "program": "Our DFT code and BoltzTraP2 26.3.1", "known_error": "In our tests on 28 metals, its plasma frequencies missed the measured ones by 13% in the median and were mostly too high, most of all in the magnets Fe and FeSn, at 1.7 and 2.6 times the measured."}, "notes": ["BoltzTraP2 interpolated the bands from 57 irreducible k-points. The sums over the Fermi surface are at 300 K, without spin–orbit coupling. The plasma frequency is Drude's, unscreened. All electrons are taken to have one mean free path λ, which isn't calculated. Correlations that make electrons heavier are left out.", "The remaining notes are on the crystal's structure and ground state.", "Tb is calculated as trivalent, with its 4f electrons held in the core, so their moment and levels are left out. Its PAW file is pslibrary's, regenerated with an added f projector that was set by agreement with VASP."], "structure": {"cell": {"a": 8.051}, "sites": [["Tb", "2a", 0, 0, 0], ["Ru", "8c", 0.25, 0.25, 0.25], ["P", "24g", 0, 0.1427, 0.357]], "relaxed_in": "r²SCAN", "starting_structure": "a calculated one from the Materials Project"}, "values": {"plasma_frequency_eV": 1.61, "rms_fermi_velocity_1e5_m_per_s": 2.32, "resistivity_times_mean_free_path_1e-16_ohm_m2": 51.9}, "ground_state": {"method": "r²SCAN", "program": "our DFT code", "energy_above_hull_meV_per_atom": 42, "magnetic_order_without_4f_moments": "none"}, "notes_on_the_results": {"notes": ["On their own k-mesh, these sums have 0.28 states per eV and atom at the Fermi level."]}, "run_times": {"this_property": ["Our DFT code, r²SCAN single point with band energies (17 atoms, 6×6×6 k-mesh, bands at 23 k-points): 14 s on 4 vCPUs (AMD EPYC).", "Our DFT code, r²SCAN single point with band energies, 2 runs (17 atoms, 6×6×6 k-mesh): 10 s (bands at 57 k-points) and 21 s (bands at 320 k-points) on 16 vCPUs (AMD EPYC).", "BoltzTraP2, band interpolation and Boltzmann transport, 2 runs (17 atoms, 4 bands): 3 s (57 irreducible k-points) and 4 s (23 irreducible k-points) on 4 vCPUs (AMD EPYC).", "Together these used 9.7 vCPU-minutes."]}}